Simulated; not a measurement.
{"material": "amorphous SiO₂/largely crystalline HfO₂ with an oxide layer of 75% Eu and 25% La", "family": "dipole layers between amorphous silica and largely crystalline hafnia", "design": {"dopant": "Eu", "codopant": "La", "share": 25}, "added_cations_1e14_per_cm2": {"Eu": 5.44, "La": 1.81}, "method": "Learned potentials made this structure. NEP89 quenched the two films, and PET-MAD relaxed them, and then, with every mass set to 25 u, melted the middle of the stack at 5000 K, held it at 3200 K for 4.5 ps, cooled it to 1400 K in 9 ps and then to 100 K, and relaxed it. r²SCAN in VASP at 420 eV (PAW, Γ point, dipole correction) then relaxed it for up to 12 steps, towards 0.12 eV/Å. Atoms tagged 0 stayed where the potentials put them, and those tagged 2 moved as one body. A threshold shift is the vacuum step of a blank, which is the same stack with a layer of HfO₂, less this stack's. The learned potential is poor for open 4f shells, so it melted Y in place of Eu, and only the DFT relaxation tells the two apart. There Eu is trivalent, with its 4f electrons held in the core, so their levels are left out of the gap. Our DFT code has no PAW file of Eu, Gd or Yb with 4f in the core, so VASP calculated these cells. The undoped ones are our DFT code's.", "check_against_measurements": "This method missed its check: for six elements, differences between mean shifts were 0.32 V off, where 0.25 was allowed and predicting no change gives 0.44. That supports a large change's direction, and not its size. The other quantities are unchecked. No measured shift was compared for Eu.", "limits": "There is no silicon channel, gate metal or fixed charge, and the layer was put at the interface by hand. The potentials have no explicit long-range electrostatics. PET-MAD's energies favour large dipoles more than r²SCAN's do, so it probably exaggerates differences between layers. The slab's free faces can set its gap. The melt's height is fixed by an assumed volume for each oxide, which the added thickness mostly repeats.", "note": "This is one small glass. Its step scatters from glass to glass by 0.6 to 1.2 V, depending on the layer, so only the mean of many is a prediction. A state's shares are of its weight inside VASP's PAW spheres, and another division would give other shares.", "zero_of_the_shifts": "The blank only adds HfO₂ to HfO₂, which should shift nothing, yet its vacuum step lies 0.26 ± 0.05 V from that of the stack with no layer, for an unknown cause. So the zero of these shifts is unsure by about that much, and those from the blank were mostly more negative than the measured ones.", "threshold_shift_of_all_cells_V": {"mean": -0.453, "standard_error": 0.068, "cells": 128, "mean_from_the_stack_with_no_layer": -0.188}, "r2SCAN": {"vacuum_step_hafnia_less_silica_eV": -2.158, "slab_gap_eV": 3.732, "highest_filled_state_shares": {"Si": 0.0, "O": 0.89, "Hf": 0.06, "Eu": 0.05, "La": 0.0}, "lowest_empty_state_shares": {"Si": 0.0, "O": 0.15, "Hf": 0.84, "Eu": 0.01, "La": 0.0}, "threshold_shift_V": 0.785, "largest_force_left_eV_per_angstrom": 0.444, "dopants": {"Eu": {"effective_coordination_number": 5.4, "oxygen_bond_angstrom": 2.328, "share_of_its_oxygens_on_Si": 0.48, "share_of_its_oxygens_on_Hf": 0.61}, "La": {"effective_coordination_number": 5.44, "oxygen_bond_angstrom": 2.425, "share_of_its_oxygens_on_Si": 0.36, "share_of_its_oxygens_on_Hf": 0.73}}, "Si_O_Si_bridges": 39, "oxygens_on_one_Si": 18, "O_O_bonds": 0}, "structure_from_the_learned_potentials": {"cell_angstrom": [10.5, 10.5, 29.0], "elements": "Si Si Si O Si O Si O O O O Si Si Si Si O O Si O Si Si O O Si O Si O O Si O O Si O Si O Si Si O Si Si Si O O O O O O O O Si O O O O Si O O O O O O O O O O O O O O O O O O Hf Hf O O O O O O O O O Hf O O O O O O O O Hf O O O Hf O Hf O O Hf O Hf Hf Hf O O O Hf O O Hf Hf O O Hf O O Hf Hf O O O Hf Hf O O Hf Hf O Hf O O O O Hf Hf O O Hf O O Eu O La O Eu Eu O O Eu O O O O Eu O O La O O Eu", "tags": "10111100011101110101110110100110100001000111000001010100100100000101011121111211211122212221211122121122112222222211222211212111121121211212122111111111111111111111", "positions_angstrom": [[1.105, 7.747, 13.408], [4.583, 10.281, 6.098], [6.06, 6.648, 11.251], [2.699, 1.716, 13.152], [4.997, 6.684, 16.919], [8.276, 3.97, 10.095], [7.96, 3.932, 8.484], [3.571, 0.845, 5.34], [2.392, 4.998, 7.602], [9.836, 5.216, 15.111], [6.006, 6.924, 9.659], [8.836, 7.845, 11.779], [2.43, 1.911, 5.857], [3.374, 2.362, 14.499], [3.187, 6.217, 11.397], [2.618, 0.718, 9.656], [4.439, 0.126, 7.701], [9.037, 4.07, 14.285], [9.932, 1.533, 7.356], [7.619, 4.059, 11.571], [9.267, 0.303, 11.173], [4.602, 7.023, 11.87], [4.771, 2.489, 8.878], [1.692, 10.044, 10.356], [3.432, 4.639, 11.561], [3.667, 1.329, 8.502], [3.013, 6.529, 9.792], [2.744, 3.464, 5.429], [8.448, 7.494, 6.655], [3.437, 6.429, 17.337], [3.028, 1.137, 15.553], [3.612, 7.319, 6.385], [1.988, 6.864, 12.332], [7.721, 10.218, 5.916], [0.664, 5.128, 5.736], [2.115, 6.365, 8.433], [6.062, 6.389, 8.123], [8.758, 0.979, 12.548], [2.249, 4.91, 5.977], [8.604, 1.15, 8.21], [9.87, 1.815, 5.752], [9.972, 2.771, 14.383], [0.712, 8.974, 9.536], [9.384, 7.083, 10.48], [9.361, 3.34, 5.415], [0.924, 1.578, 5.288], [7.606, 2.42, 8.025], [9.434, 7.773, 7.932], [8.337, 8.736, 5.614], [10.293, 7.627, 9.258], [4.711, 6.505, 7.263], [2.886, 3.806, 14.987], [7.852, 10.403, 7.529], [5.041, 0.955, 12.081], [9.651, 4.77, 6.158], [9.295, 4.494, 7.731], [0.635, 6.302, 8.977], [6.132, 10.405, 5.571], [3.072, 6.178, 5.329], [8.657, 4.49, 12.737], [4.128, 8.732, 5.799], [7.008, 7.414, 7.348], [8.808, 6.131, 5.824], [6.715, 4.896, 8.113], [2.352, 7.602, 7.394], [9.976, 7.779, 12.944], [8.712, 0.802, 5.173], [2.741, 9.314, 11.278], [2.51, 1.845, 7.484], [8.896, 0.97, 9.772], [7.313, 7.321, 12.067], [8.626, 9.342, 11.22], [8.589, 1.684, 23.754], [3.578, 6.778, 19.444], [8.669, 10.338, 19.595], [7.228, 4.967, 19.782], [2.084, 2.106, 19.545], [8.558, 3.435, 21.799], [8.26, 8.181, 15.978], [9.78, 1.813, 20.107], [0.904, 8.67, 23.827], [1.155, 10.472, 17.895], [4.75, 1.753, 20.227], [1.255, 7.103, 14.886], [4.713, 5.172, 22.284], [8.592, 8.677, 23.763], [8.556, 10.424, 21.807], [3.613, 0.133, 18.551], [5.833, 3.426, 21.987], [3.343, 1.677, 23.766], [8.561, 6.934, 21.798], [5.078, 2.395, 14.504], [0.588, 6.929, 21.998], [2.446, 1.405, 17.435], [4.591, 5.175, 20.199], [0.219, 6.407, 17.498], [3.344, 8.668, 23.754], [7.302, 6.926, 23.38], [2.175, 4.849, 19.308], [9.969, 5.181, 22.285], [7.182, 1.205, 19.759], [5.601, 6.971, 18.453], [7.297, 3.43, 23.38], [3.309, 6.906, 21.806], [7.034, 6.938, 19.936], [3.713, 3.384, 19.624], [9.969, 8.676, 22.296], [3.303, 10.429, 21.809], [3.304, 3.417, 21.8], [3.342, 5.164, 23.76], [9.969, 1.678, 22.292], [0.902, 1.678, 23.822], [0.899, 5.178, 23.818], [7.3, 10.428, 23.388], [5.479, 10.423, 19.367], [5.742, 5.299, 16.439], [0.581, 3.428, 22.001], [2.053, 10.424, 23.397], [6.153, 8.674, 23.811], [0.582, 10.425, 22.014], [7.922, 3.119, 19.569], [5.725, 3.307, 16.346], [6.148, 5.177, 23.809], [7.362, 0.916, 15.27], [8.589, 5.185, 23.75], [0.581, 3.46, 19.198], [6.611, 1.164, 13.378], [8.606, 7.105, 18.798], [4.436, 8.611, 20.172], [2.052, 6.92, 23.39], [0.054, 6.883, 19.403], [1.154, 3.064, 17.27], [4.712, 1.678, 22.289], [10.123, 8.86, 20.164], [6.15, 1.683, 23.813], [7.099, 9.04, 19.892], [9.292, 3.551, 18.161], [4.72, 8.672, 22.287], [6.701, 9.451, 15.85], [5.828, 10.427, 22.003], [6.028, 10.192, 17.518], [2.053, 3.424, 23.388], [5.834, 6.922, 21.989], [1.877, 7.809, 19.398], [2.003, 9.979, 19.868], [6.798, 2.738, 11.983], [8.344, 5.916, 16.749], [4.147, 2.965, 17.644], [3.746, 9.978, 13.009], [4.676, 2.934, 11.06], [5.364, 7.864, 15.932], [6.97, 2.818, 17.7], [9.015, 1.85, 16.417], [1.528, 9.325, 13.656], [0.446, 0.33, 11.255], [10.141, 5.095, 20.202], [6.304, 5.038, 11.419], [1.534, 5.227, 16.034], [8.917, 10.499, 17.682], [5.82, 9.858, 13.989], [0.032, 8.991, 16.366], [7.697, 3.771, 15.215], [10.311, 0.394, 15.384], [0.512, 1.024, 13.536]]}, "structure_after_r2SCAN": {"cell_angstrom": [10.5, 10.5, 29.0], "elements": "Si Si Si O Si O Si O O O O Si Si Si Si O O Si O Si Si O O Si O Si O O Si O O Si O Si O Si Si O Si Si Si O O O O O O O O Si O O O O Si O O O O O O O O O O O O O O O O O O Hf Hf O O O O O O O O O Hf O O O O O O O O Hf O O O Hf O Hf O O Hf O Hf Hf Hf O O O Hf O O Hf Hf O O Hf O O Hf Hf O O O Hf Hf O O Hf Hf O Hf O O O O Hf Hf O O Hf O O Eu O La O Eu Eu O O Eu O O O O Eu O O La O O Eu", "tags": "10111100011101110101110110100110100001000111000001010100100100000101011121111211211122212221211122121122112222222211222211212111121121211212122111111111111111111111", "positions_angstrom": [[1.21, 7.735, 13.325], [4.583, 10.281, 6.098], [6.154, 6.633, 11.252], [2.869, 2.181, 12.852], [5.041, 6.674, 16.709], [8.268, 3.934, 10.08], [7.96, 3.932, 8.484], [3.571, 0.845, 5.34], [2.392, 4.998, 7.602], [9.906, 5.179, 14.939], [6.041, 6.914, 9.669], [8.891, 7.874, 11.786], [2.43, 1.911, 5.857], [3.531, 2.457, 14.289], [3.252, 6.203, 11.326], [2.635, 0.771, 9.689], [4.439, 0.126, 7.701], [9.151, 3.971, 14.158], [9.932, 1.533, 7.356], [7.585, 3.967, 11.539], [9.329, 0.326, 11.168], [4.67, 7.074, 11.846], [4.771, 2.489, 8.878], [1.723, 10.026, 10.298], [3.527, 4.666, 11.554], [3.667, 1.329, 8.502], [3.078, 6.521, 9.743], [2.744, 3.464, 5.429], [8.448, 7.494, 6.655], [3.476, 6.407, 17.122], [2.809, 1.264, 15.189], [3.612, 7.319, 6.385], [2.062, 6.837, 12.258], [7.721, 10.218, 5.916], [0.664, 5.128, 5.736], [2.115, 6.365, 8.433], [6.062, 6.389, 8.123], [8.771, 1.046, 12.486], [2.249, 4.91, 5.977], [8.604, 1.15, 8.21], [9.87, 1.815, 5.752], [10.164, 2.729, 14.275], [0.695, 9.011, 9.475], [9.404, 7.113, 10.479], [9.361, 3.34, 5.415], [0.924, 1.578, 5.288], [7.606, 2.42, 8.025], [9.434, 7.773, 7.932], [8.337, 8.736, 5.614], [10.302, 7.644, 9.245], [4.711, 6.505, 7.263], [3.386, 3.902, 15.02], [7.852, 10.403, 7.529], [5.086, 0.658, 12.06], [9.651, 4.77, 6.158], [9.295, 4.494, 7.731], [0.656, 6.312, 9.018], [6.132, 10.405, 5.571], [3.072, 6.178, 5.329], [8.708, 4.348, 12.637], [4.128, 8.732, 5.799], [7.008, 7.414, 7.348], [8.808, 6.131, 5.824], [6.715, 4.896, 8.113], [2.352, 7.602, 7.394], [10.082, 7.827, 12.91], [8.712, 0.802, 5.173], [2.82, 9.184, 11.055], [2.51, 1.845, 7.484], [8.954, 0.953, 9.753], [7.372, 7.342, 12.082], [8.664, 9.373, 11.254], [8.571, 1.609, 23.51], [3.584, 6.729, 19.211], [8.632, 10.253, 19.37], [7.199, 4.909, 19.627], [2.077, 2.035, 19.278], [8.541, 3.36, 21.555], [8.331, 8.004, 15.801], [9.772, 1.71, 19.87], [0.887, 8.595, 23.583], [1.13, 10.471, 17.628], [4.718, 1.68, 19.999], [1.336, 7.083, 14.799], [4.696, 5.097, 22.04], [8.575, 8.601, 23.519], [8.538, 10.348, 21.563], [3.62, 0.084, 18.252], [5.816, 3.35, 21.743], [3.326, 1.601, 23.522], [8.544, 6.859, 21.554], [5.192, 2.218, 14.39], [0.571, 6.853, 21.754], [2.45, 1.36, 17.176], [4.539, 5.104, 19.967], [0.227, 6.316, 17.341], [3.327, 8.592, 23.51], [7.285, 6.85, 23.136], [2.157, 4.73, 19.002], [9.951, 5.105, 22.041], [7.165, 1.131, 19.502], [5.613, 6.922, 18.259], [7.28, 3.355, 23.136], [3.292, 6.83, 21.562], [7.045, 6.878, 19.731], [3.693, 3.308, 19.388], [9.951, 8.6, 22.053], [3.286, 10.354, 21.565], [3.287, 3.341, 21.556], [3.325, 5.088, 23.516], [9.952, 1.602, 22.048], [0.884, 1.603, 23.578], [0.882, 5.103, 23.574], [7.283, 10.352, 23.144], [5.46, 10.362, 19.121], [5.792, 5.3, 16.221], [0.564, 3.352, 21.757], [2.036, 10.348, 23.153], [6.136, 8.598, 23.567], [0.565, 10.35, 21.77], [7.864, 3.063, 19.344], [5.667, 3.326, 16.134], [6.13, 5.101, 23.565], [7.406, 0.827, 15.137], [8.572, 5.109, 23.506], [0.565, 3.375, 18.966], [6.698, 1.009, 13.251], [8.613, 7.023, 18.615], [4.39, 8.558, 19.933], [2.035, 6.844, 23.146], [0.038, 6.808, 19.216], [1.102, 2.956, 17.036], [4.695, 1.602, 22.046], [10.104, 8.788, 19.941], [6.133, 1.608, 23.569], [7.071, 8.971, 19.692], [9.265, 3.499, 17.986], [4.703, 8.596, 22.043], [6.871, 9.37, 15.708], [5.81, 10.351, 21.759], [6.04, 10.105, 17.322], [2.035, 3.348, 23.144], [5.817, 6.847, 21.745], [1.863, 7.704, 19.131], [1.985, 9.916, 19.617], [6.716, 2.664, 11.922], [8.378, 5.758, 16.583], [4.116, 2.863, 17.442], [4.097, 9.334, 12.767], [4.511, 2.739, 11.115], [5.404, 7.877, 15.745], [6.857, 2.905, 17.56], [9.113, 1.736, 16.225], [1.811, 9.247, 13.528], [0.513, 0.295, 11.25], [10.163, 5.014, 19.988], [6.371, 5.057, 11.487], [1.633, 5.153, 15.917], [8.852, 10.29, 17.45], [6.186, 9.603, 13.789], [0.047, 8.838, 16.21], [7.811, 3.659, 15.093], [10.344, 0.207, 15.15], [0.889, 1.012, 13.484]]}, "run_times": ["melt and quench of 2 cells with the learned potential PET-MAD, 64 runs (164 atoms): 1,841 to 7,386 s each on 4 vCPUs (AMD EPYC, Intel Xeon).", "r²SCAN relaxation in VASP, 128 runs (164 atoms): 1,684 to 7,032 s each on 16 vCPUs (AMD EPYC, Intel Xeon).", "HSE06 single point in VASP, 4 runs (164 atoms): 1,469 to 5,395 s each on 16 vCPUs (AMD EPYC, Intel Xeon)."]}